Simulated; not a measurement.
{"formula": "NbMnP2", "space_group": "Pnma", "property": "magnetic moments under pressure", "method": {"name": "r²SCAN, from cells of slightly less and more volume with the shape and atoms relaxed, at 0 K", "program": "dft", "known_error": "In our tests of r²SCAN on three strongly magnetic metals, the net moment's fall with pressure was within 12% of the measured one in two of them, but three times too small in YFe₂, and in 29 crystals whose d ln m/d ln V was 1 or more, another meta-GGA found no magnetic order in half, and typically differed by a factor of two in the rest."}, "notes": ["The remaining notes are on the crystal's structure and ground state.", "r²SCAN can give a metal moments that are too large, or that the real one lacks, and can choose the wrong order."], "caution": "The crystal's structure or ground state is in some doubt; see the notes after the results.", "structure": {"cell": {"a": 5.645, "b": 3.37, "c": 12.329}, "sites": [["Nb", "4c", -0.0013, 0.25, 0.1685], ["Mn", "4c", 0.009, 0.25, 0.4102], ["P", "4c", 0.1632, 0.25, 0.6965], ["P", "4c", 0.2045, 0.25, 0.961]], "relaxed_in": "r²SCAN", "starting_structure": "a calculated one from the Alexandria database"}, "values": {"log_moment_slope_with_log_volume": 1.52, "hydrostatic_bulk_modulus_GPa": 132}, "ground_state": {"method": "r²SCAN", "program": "dft", "energy_above_hull_meV_per_atom": 42, "magnetic_order": "antiferromagnetic"}, "notes_on_the_results": {"notes": ["With 2% less and more volume (steps of 0.02 in ln V), and the shape and atoms relaxed, in the same magnetic order, the pressure changes by +2.77 and −2.53 GPa, which is a bulk modulus of 132 GPa. Each 1% of volume changes a by 0.46%, b by 0.21% and c by 0.33%.", "The integral of the spin density's size, which is 0.88 μB per atom, changes by −3.10% when squeezed and by +2.99% when stretched, so d ln m/d ln V is 1.52.", "The remaining notes are on the crystal's structure and ground state.", "Against the structure on which the magnetic orders were first compared, the lowest one's relaxation strains the crystal by up to 1.4% and shifts atoms by up to 0.09 Å."]}, "run_times": {"this_property": ["r²SCAN relaxation in a fixed cell, 6 runs (16 atoms, 396 k-points, spin-polarised): from 67 s (3 steps) to 3.0 min (5 steps) on 16 vCPUs (Intel Xeon), summing to 9.8 min."]}}